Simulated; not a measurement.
{"formula": "MoOCl2", "space_group": "C2/m", "property": "magnetic order and moments", "units": {"net spin moment": "μB per formula unit", "spin moment of Mo": "μB"}, "notes": ["An atom's calculated moment is the spin within a sphere whose radius is about 0.4 of its shortest bond. That isn't what is measured: in an ionic crystal it leaves out part of the ion's spin, a tenth in one test. So no difference from a measured moment is worked out.", "A ground state's magnetic order is among collinear orders.", "A ground state's net spin moment is of the spins alone.", "A ground state's spin moment of Mo is of the spin within an atomic sphere.", "A hybrid's magnetic order is among a few collinear orders from r²SCAN's search.", "The starting structure is a calculated one from the Open Quantum Materials Database, with 8 atoms in the primitive cell.", "The ground states with a U are in r²SCAN+U+rVV10 (U = 2.7 eV on Mo) and PBE+U (U = 4.38 eV on Mo).", "Each ground state has the lowest of a few collinear magnetic orders, which needn't be the real crystal's.", "A method without structure_from relaxed the crystal itself. Its time sums all of its runs on this crystal, with any search of magnetic orders. A method with structure_from starts from that ground state, whose runs its time leaves out, and so does one with relaxed_again_from, which then relaxes the crystal by its own method. Runs on elements and free atoms, which many crystals share, are mostly left out too. Machines differ, so like runs' times can differ severalfold. K-points are counted before symmetry."], "notes_on_several_methods": [{"methods": ["r²SCAN", "r²SCAN+D3", "r²SCAN+D4", "r²SCAN+rVV10"], "note": "The ground state's runs didn't search the filling of the open d or f shell, so a state of lower energy, perhaps with a gap, may have been missed."}], "caution": "Some of these results are doubtful; see the notes after them.", "calculated": {"the local density approximation": [{"method": "LDA", "program": "dft", "values": {"magnetic order": "none", "net spin moment": 0.0, "spin moment of Mo": 0.0}, "vCPU_hours": 0.67, "longest_run": "LDA relaxation (8 atoms, 640 k-points, 7 steps): 36 s on 16 vCPUs (Intel Xeon)"}], "GGAs": [{"method": "BLYP", "program": "dft", "caution": "Some of these results are doubtful; see the notes after them.", "values": {"magnetic order": "none", "net spin moment": 0.0, "spin moment of Mo": 0.0}, "vCPU_hours": 7.3, "longest_run": "BLYP relaxation (8 atoms, 405 k-points, spin-polarised, 27 steps): 8.7 min on 16 vCPUs (Intel Xeon)"}, {"method": "PBE", "program": "dft", "values": {"magnetic order": "none", "net spin moment": 0.0, "spin moment of Mo": 0.0}, "vCPU_hours": 1.9, "longest_run": "PBE relaxation (8 atoms, 240 k-points, spin-polarised, 31 steps): 2.5 min on 16 vCPUs (AMD EPYC)"}, {"method": "PBEsol", "program": "dft", "values": {"magnetic order": "none", "net spin moment": 0.0, "spin moment of Mo": 0.0}, "vCPU_hours": 1.2, "longest_run": "PBEsol relaxation (8 atoms, 240 k-points, spin-polarised, 20 steps): 92 s on 16 vCPUs (AMD EPYC)"}, {"method": "revPBE", "program": "dft", "caution": "Some of these results are doubtful; see the notes after them.", "values": {"magnetic order": "none", "net spin moment": 0.0, "spin moment of Mo": 0.0}, "vCPU_hours": 2.7, "longest_run": "revPBE relaxation, unconverged (8 atoms, 240 k-points, spin-polarised, 30 steps): 2.4 min on 16 vCPUs (AMD EPYC)"}, {"method": "RPBE", "program": "dft", "caution": "Some of these results are doubtful; see the notes after them.", "values": {"magnetic order": "none", "net spin moment": 0.0, "spin moment of Mo": 0.0}, "vCPU_hours": 1.9, "longest_run": "RPBE relaxation, unconverged (8 atoms, 240 k-points, spin-polarised, 30 steps): 3.2 min on 16 vCPUs (AMD EPYC)"}], "GGAs with dispersion forces": [{"method": "PBE+D3", "program": "dft", "values": {"magnetic order": "none", "net spin moment": 0.0, "spin moment of Mo": 0.0}, "vCPU_hours": 1.9, "longest_run": "PBE+D3 relaxation (8 atoms, 600 k-points, spin-polarised, 6 steps): 1.7 min on 16 vCPUs (AMD EPYC)"}, {"method": "revPBE+D3", "program": "dft", "values": {"magnetic order": "none", "net spin moment": 0.0, "spin moment of Mo": 0.0}, "vCPU_hours": 2.1, "longest_run": "revPBE+D3 relaxation (8 atoms, 640 k-points, spin-polarised, 7 steps): 85 s on 16 vCPUs (AMD EPYC)"}], "meta-GGAs": [{"method": "r²SCAN", "program": "dft", "qualified_as": {"net spin moment": "in its own antiferromagnetic order"}, "values": {"magnetic order": "antiferromagnetic", "net spin moment": 0.0, "spin moment of Mo": 0.58}, "vCPU_hours": 10, "longest_run": "r²SCAN relaxation (8 atoms, 588 k-points, spin-polarised, 7 steps): 5.5 min on 16 vCPUs (Intel Xeon)"}, {"method": "r²SCAN+D3", "program": "dft", "qualified_as": {"net spin moment": "in its own antiferromagnetic order"}, "values": {"magnetic order": "antiferromagnetic", "net spin moment": 0.0, "spin moment of Mo": 0.34}, "vCPU_hours": 8.6, "longest_run": "r²SCAN+D3 relaxation (8 atoms, 640 k-points, spin-polarised, 7 steps): 3.8 min on 16 vCPUs (AMD EPYC)"}, {"method": "r²SCAN+D4", "program": "dft", "qualified_as": {"net spin moment": "in its own antiferromagnetic order"}, "values": {"magnetic order": "antiferromagnetic", "net spin moment": 0.0, "spin moment of Mo": 0.34}, "vCPU_hours": 9.8, "longest_run": "r²SCAN+D4 relaxation (8 atoms, 640 k-points, spin-polarised, 7 steps): 4.8 min on 16 vCPUs (AMD EPYC)"}, {"method": "r²SCAN+rVV10", "program": "dft", "qualified_as": {"magnetic order": "undecided", "net spin moment": "in its own antiferromagnetic order"}, "values": {"magnetic order": "antiferromagnetic", "net spin moment": 0.0, "spin moment of Mo": 0.34}, "vCPU_hours": 18, "longest_run": "r²SCAN+rVV10 relaxation, unconverged (8 atoms, 600 k-points, spin-polarised, 24 steps): 10 min on 16 vCPUs (AMD EPYC)"}], "functionals with a Hubbard U": [{"method": "PBE+U", "program": "dft", "qualified_as": {"net spin moment": "in its own antiferromagnetic order"}, "values": {"magnetic order": "antiferromagnetic", "net spin moment": 0.0, "spin moment of Mo": 1.16}, "vCPU_hours": 7.3, "longest_run": "PBE+U relaxation (8 atoms, 560 k-points, spin-polarised, 14 steps): 9.5 min on 16 vCPUs (Intel Xeon)", "notes_on_the_results": {"notes": ["Its relaxed structure has space group Immm."]}}, {"method": "r²SCAN+U+rVV10", "program": "dft", "qualified_as": {"magnetic order": "its energy against the other sort of order wasn't established", "net spin moment": "in its own antiferromagnetic order"}, "values": {"magnetic order": "antiferromagnetic", "net spin moment": 0.0, "spin moment of Mo": 1.09}, "vCPU_hours": 9.7, "longest_run": "r²SCAN+U+rVV10 relaxation (32 atoms, 60 k-points, spin-polarised, 9 steps): 5.1 min on 16 vCPUs (Intel Xeon)", "notes_on_the_results": {"notes": ["Its relaxed structure has space group Immm."]}}], "hybrid functionals": [{"method": "B3LYP", "program": "dft", "qualified_as": {"magnetic order": "undecided", "net spin moment": "in its own antiferromagnetic order"}, "caution": "Some of these results are doubtful; see the notes after them.", "values": {"magnetic order": "antiferromagnetic", "net spin moment": 0.0, "spin moment of Mo": 0.73}, "vCPU_hours": 132, "longest_run": "B3LYP relaxation (8 atoms, 80 k-points, spin-polarised, 40 steps): 3.7 h on 16 vCPUs (AMD EPYC)"}, {"method": "HSE06", "program": "dft", "qualified_as": {"magnetic order": "undecided", "net spin moment": "in its own antiferromagnetic order"}, "values": {"magnetic order": "antiferromagnetic", "net spin moment": 0.0, "spin moment of Mo": 0.74}, "vCPU_hours": 74, "longest_run": "HSE06 relaxation (8 atoms, 80 k-points, spin-polarised, 18 steps): 80 min on 16 vCPUs (AMD EPYC)"}, {"method": "HSE06+D3", "program": "dft", "qualified_as": {"magnetic order": "undecided", "net spin moment": "in its own antiferromagnetic order"}, "values": {"magnetic order": "antiferromagnetic", "net spin moment": 0.0, "spin moment of Mo": 0.69}, "vCPU_hours": 53, "longest_run": "HSE06+D3 relaxation (16 atoms, 40 k-points, spin-polarised, 6 steps): 36 min on 16 vCPUs (Intel Xeon)"}, {"method": "HSEsol", "program": "dft", "qualified_as": {"magnetic order": "undecided", "net spin moment": "in its own antiferromagnetic order"}, "values": {"magnetic order": "antiferromagnetic", "net spin moment": 0.0, "spin moment of Mo": 0.59}, "vCPU_hours": 33, "longest_run": "HSEsol relaxation (8 atoms, 80 k-points, spin-polarised, 9 steps): 22 min on 16 vCPUs (AMD EPYC)"}, {"method": "PBE0", "program": "dft", "qualified_as": {"net spin moment": "in its own antiferromagnetic order"}, "values": {"magnetic order": "antiferromagnetic", "net spin moment": 0.0, "spin moment of Mo": 0.76}, "vCPU_hours": 53, "longest_run": "PBE0 relaxation (8 atoms, 80 k-points, spin-polarised, 14 steps): 46 min on 16 vCPUs (Intel Xeon)"}, {"method": "r²SCAN0", "program": "dft", "qualified_as": {"net spin moment": "in its own antiferromagnetic order"}, "values": {"magnetic order": "antiferromagnetic", "net spin moment": 0.0, "spin moment of Mo": 1.01}, "vCPU_hours": 47, "longest_run": "r²SCAN0 relaxation (8 atoms, 80 k-points, spin-polarised, 8 steps): 59 min on 16 vCPUs (AMD EPYC)", "notes_on_the_results": {"notes": ["Its relaxed structure has space group Immm."]}}, {"method": "r²SCANh", "program": "dft", "qualified_as": {"magnetic order": "undecided", "net spin moment": "in its own antiferromagnetic order"}, "values": {"magnetic order": "antiferromagnetic", "net spin moment": 0.0, "spin moment of Mo": 0.73}, "vCPU_hours": 36, "longest_run": "r²SCANh relaxation (8 atoms, 80 k-points, spin-polarised, 6 steps): 24 min on 16 vCPUs (AMD EPYC)"}]}, "notes_on_the_results": {"notes_on_several_methods": [{"methods": ["BLYP", "revPBE", "RPBE", "B3LYP"], "note": "Its relaxation moved far from the starting structure, so its bonding may differ from the real crystal's."}, {"methods": ["BLYP", "revPBE", "RPBE", "B3LYP"], "note": "Its layers, chains or molecules are all but unbound in this functional, so its volume probably depends on where the relaxation stopped."}]}}